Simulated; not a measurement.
{"formula": "Cs3Np3SnSe8", "space_group": "R-3m", "property": "Mössbauer parameters", "of": {"nucleus": "237Np"}, "method": {"name": "r²SCAN+rVV10", "program": "dft", "known_error": "In our tests its isomer shifts missed 6 measured ones by 6 mm/s on average, of a range of 92."}, "notes": ["The parameters are for atoms at rest. They are calculated with harder PAW data than usual. Velocities are for the γ ray of 59.54 keV. The coupling is eQVzz, for the ground level's tabulated quadrupole moment Q of +3886 mb (Stone, IAEA, INDC(NDS)-0833, 2021).", "The isomer shift is against NpAl₂, from the density at the nucleus by a straight line that is fitted to the measured shifts of 6 sites. So few sites, of which only one is in a metal, make the known error itself unsure. The one of Np(VI) was missed by 16 mm/s when it was left out of the fit. We haven't compared this nucleus's calculated couplings with measured ones.", "Spin–orbit coupling is left out, which can move the gradients at and beside Np and Sn. In our tests it moved some heavy elements' by next to nothing, and Bi's in Bi₂Se₃ by over half.", "The gradients are those of the magnetic state, whose order, uneven filling of the orbitals or slight distortion can give a site a gradient or an asymmetry that the structure's symmetry forbids.", "The remaining notes are on the crystal's structure and ground state.", "A partly filled 5f shell has several states in r²SCAN, and a calculation can end in one that is up to 0.1 eV per atom above the lowest, with another gap and another ranking of the magnetic orders.", "The ground state's moments on neptunium are the spins alone, without the orbital moments that spin–orbit coupling brings. The real moments on neptunium, and their order, may be quite different, or they may vanish.", "r²SCAN+rVV10 can give a metal moments that are too large, or that the real one lacks, and can choose the wrong order."], "caution": "The crystal's structure or ground state is in some doubt; see the notes after the results.", "values": {"sites": {"Np": {"isomer_shift_mm_per_s": 14, "quadrupole_coupling_mm_per_s": null}}}, "structure": {"cell": {"a": 8.492, "c": 25.162}, "sites": [["Cs", "9d", 0.5, 0, 0.5], ["Np", "9e", 0.5, 0, 0], ["Sn", "3a", 0, 0, 0], ["Se", "6c", 0, 0, 0.2708], ["Se", "18h", 0.1686, 0.8314, 0.6059]], "relaxed_in": "r²SCAN+rVV10", "starting_structure": "a calculated one from the Alexandria database"}, "ground_state": {"method": "r²SCAN+rVV10", "program": "dft", "energy_above_hull_meV_per_atom": 32, "magnetic_order": "ferromagnetic", "kind_of_order_is_decided_in_this_method": false}, "notes_on_the_results": {"notes": ["At Np the calculation gives a quadrupole coupling eQVzz of +31.26 mm/s, from Vzz = +16.0 along c and η = 0.56, with Vzz in 10²¹ V/m².", "No quadrupole coupling is given as a value, since the f shell may be partly filled, and this calculation can't be relied on for which of its orbitals are filled.", "No hyperfine field is given, since at Np it usually comes mostly from the 5f electrons' orbital moment, which needs spin–orbit coupling.", "The remaining notes are on the crystal's structure and ground state.", "The magnetic order is undecided, since the lowest states are too close to rank with confidence.", "The ground state's Fermi level lies about 0.5 eV below a gap of about 0.7 eV, with 2 holes between them for every 15 atoms. r²SCAN puts the filled 5f levels of neptunium too high and the empty ones too low, which can close a gap, and then makes its magnetic order unreliable."]}, "run_times": {"this_property": ["r²SCAN+rVV10 single point with electric field gradients, 2 runs (15 atoms, spin-polarised, 800 eV cutoff): 10 min (200 k-points) and 12 min (432 k-points) on 16 vCPUs (Intel Xeon)."]}}